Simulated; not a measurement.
{"formula": "CoNi4Ru", "space_group": "C2/m", "property": "electric field gradients and quadrupole couplings", "method": {"name": "r²SCAN", "program": "our DFT code", "known_error": "In our tests on 74 crystals, none a known magnet or with a U, 83 quadrupole couplings lay typically 10% from the measured ones, but small ones can be far off, and in four salts with nearly degenerate d orbitals Fe's Mössbauer splittings were mostly 1.6 to 3 times too large."}, "notes": ["The gradients are for atoms at rest. Vzz is the tensor's principal value of largest size. A coupling is the size of eQVzz/h, for the isotope's tabulated quadrupole moment Q (Stone, IAEA, INDC(NDS)-0833, 2021). A site's number counts its element's sites in the structure's order.", "The gradients are those of the magnetic state, whose order, uneven filling of the orbitals or slight distortion can give a site a gradient or an asymmetry that the structure's symmetry forbids. Where it makes a site's atoms differ, the largest is given. An NQR line leaves out the hyperfine field of that order, which would split it.", "The remaining notes are on the crystal's structure and ground state.", "r²SCAN puts the magnetic metals Cr, Fe and Co too low in energy beside many of their compounds, so one that has been made can seem unstable, most of all where that element is among its competing phases.", "r²SCAN can give a metal moments that are too large, or that the real one lacks, and can choose the wrong order."], "caution": "Some of these results are doubtful; see the notes after them.", "structure": {"cell": {"a": 7.913, "b": 3.585, "c": 5.018, "beta": 108.52}, "sites": [["Co", "2a", 0, 0, 0], ["Ni", "4i", 0.3299, 0, 0.1608], ["Ni", "4i", 0.3353, 0, 0.673], ["Ru", "2c", 0, 0, 0.5]], "relaxed_in": "r²SCAN", "starting_structure": "a calculated one from the Alexandria database"}, "values": {"sites": {"Co": {"Vzz_1e21_V_per_m2": 2.67, "asymmetry": 0.41, "Vzz_axis": "towards a neighbouring Ni", "isotope": "59Co", "quadrupole_coupling_size_MHz": 27.1, "highest_NQR_line_MHz": 5.71}, "Ni1": {"Vzz_1e21_V_per_m2": 1.44, "asymmetry": 0.39, "isotope": "61Ni", "quadrupole_coupling_size_MHz": 5.62, "highest_NQR_line_MHz": 2.88}, "Ni2": {"Vzz_1e21_V_per_m2": -1.17, "asymmetry": 0.11, "isotope": "61Ni", "quadrupole_coupling_size_MHz": 4.57, "highest_NQR_line_MHz": 2.29}, "Ru": {"Vzz_1e21_V_per_m2": -0.5, "asymmetry": 0.94, "isotope": "101Ru", "quadrupole_coupling_size_MHz": 5.55, "highest_NQR_line_MHz": 1.48}}}, "ground_state": {"method": "r²SCAN", "program": "our DFT code", "energy_above_hull_meV_per_atom": 65, "magnetic_order": "ferromagnetic"}, "notes_on_the_results": {"notes": ["By Löwdin's projections, Co's d orbitals hold 7.67 electrons, and dxy + dx²−y² − (dxz + dyz)/2 − dz² is +0.07, with z along the axis of Vzz. These counts move charge from anions to cations, so they compare only between sites with like neighbours, and to about 0.03 electron. A positive imbalance makes Vzz more positive, but uneven p orbitals, which aren't counted, often outweigh it.", "The gradient at Ni1 and Ni2 is less sure than the known error says. In our repeats of gradients over 0.3 × 10²¹ V/m² that passed our other checks, our DFT code's and VASP's sizes differed by over a quarter at 17 of 48 sites of Ni and 12 of 44 of Ir, against 4% of all others.", "At Ni1, Ni2 and Ru, a coarser mesh of k-points may change the gradient by up to a quarter, or by 0.04 × 10²¹ V/m² where it is small.", "Where the asymmetry is near 1, Vzz's sign and axis say little.", "The remaining notes are on the crystal's structure and ground state.", "The ground state leaves out spin–orbit coupling, which is strong on Ru, and can change or remove the moments, and with them the order and any gap."]}, "run_times": {"this_property": ["Our DFT code, r²SCAN single point with electric field gradients, 2 runs (6 atoms, spin-polarised): 2.2 min (3,159 k-points) and 4.2 min (5,808 k-points) on 16 vCPUs (Intel Xeon).", "Our DFT code, r²SCAN single point (6 atoms, 1,470 k-points, spin-polarised): 67 s on 16 vCPUs (Intel Xeon).", "Together these used 2.0 vCPU-hours."]}}